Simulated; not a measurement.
{"formula": "DyFe6Sn6", "space_group": "Cmcm", "property": "magnetic ground state among collinear orders", "method": {"name": "r²SCAN", "program": "our DFT code", "known_error": "On metals of V to Ni other than oxides and halides in our tests, it told rightly whether a magnet has a net moment or is an antiferromagnet in 82 of 96, made strong magnets' net moments 14% too large on average, and gave moments to 13 of 22 that have no magnetic order. Its competing phases and elements may have used any of our builds. Put on one zero, their energies agreed within 0.13 meV per atom in nine of ten, but about one magnetic run in fifty ended in another state."}, "notes": ["The moments are spins alone, and a site's is that within a sphere whose radius is about 0.4 of its atom's shortest bond.", "A label such as Fe1 counts that element's sites, in the structure's order.", "Dy is calculated as trivalent, with its 4f electrons held in the core, so their moment and levels are left out. Its PAW file is pslibrary's, regenerated with an added f projector that was set by agreement with VASP.", "r²SCAN puts the magnetic metals Cr, Fe and Co too low in energy beside many of their compounds, so one that has been made can seem unstable, most of all where that element is among its competing phases. r²SCAN puts grey tin, the reference for Sn, about 0.1 eV per atom too far below white tin, the metal (against the real difference in Mehl et al., arXiv:2010.07168). So a metal's formation energy can be about 0.1 eV too high for each Sn atom, as our fit to measured intermetallics also finds, with a wide scatter. That changes its energy above the hull only where elemental Sn is a competing phase.", "Plain r²SCAN's moments in the antiferromagnetic metals that we tested were about right where the measured ones are large, but 1 to 2 μB too high where those are about 2 μB or less. Plain r²SCAN also gives moments, small or large, to many metals that have no magnetic order.", "It has no run with spin–orbit coupling, since our DFT code can't add it with our PAW files that hold 4f electrons in the core, and we run VASP with it for magnetic cells of at most 48 atoms, where this one has 52."], "caution": "Some of these results are doubtful; see the notes after them.", "values": {"magnetic_order_without_4f_moments": "antiferromagnetic", "kind_of_order_is_decided_in_this_method": false, "net_moment_without_4f_moments_μB_per_formula_unit": 0.0, "site_moments_without_4f_moments_μB": {"Fe1": [2.71, -2.71], "Fe2": [2.72, -2.72], "Fe3": [2.72, -2.72], "Sn5": [0.03, -0.03]}, "list_of_orders": [{"order": "the ground state's order (spins opposed in none of the Fe2–Fe3 pairs at 2.70 Å, none of the Fe1–Fe3 pairs at 2.70 Å and all of the Fe2–Fe2 pairs at 4.44 Å)", "energy_meV_per_magnetic_atom": -1.9}, {"order": "parallel spins", "energy_meV_per_magnetic_atom": 0}, {"order": "spins opposed in none of the Fe2–Fe3 pairs at 2.70 Å, all of the Fe1–Fe3 pairs at 2.70 Å and all of the Fe2–Fe2 pairs at 4.44 Å", "energy_meV_per_magnetic_atom": 109}, {"order": "spins opposed in all of the Fe2–Fe3 pairs at 2.70 Å, none of the Fe1–Fe3 pairs at 2.70 Å and all of the Fe2–Fe2 pairs at 4.44 Å", "energy_meV_per_magnetic_atom": 115}]}, "structure": {"cell": {"a": 8.962, "b": 18.699, "c": 5.419}, "sites": [["Dy", "4c", 0, 0.1282, 0.25], ["Fe", "8d", 0.25, 0.25, 0], ["Fe", "8e", 0.2467, 0, 0], ["Fe", "8g", 0.2469, 0.8751, 0.25], ["Sn", "4c", 0, 0.2954, 0.25], ["Sn", "4c", 0, 0.46, 0.25], ["Sn", "4c", 0, 0.7896, 0.25], ["Sn", "4c", 0, 0.9581, 0.25], ["Sn", "8g", 0.164, 0.6247, 0.25]], "relaxed_in": "r²SCAN", "starting_structure": "a calculated one from the Materials Project"}, "ground_state": {"method": "r²SCAN", "program": "our DFT code", "energy_above_hull_meV_per_atom": 67}, "notes_on_the_results": {"notes": ["By their coarse meshes of k-points, the list's energies can be several meV off.", "The magnetic order is undecided, since the lowest states are too close to rank with confidence. One of them has a net moment of 14.7 μB per formula unit, and the values are for another. Spins are parallel out to 2.71 Å, and opposed in all of the Fe2–Fe2 pairs at 4.42 Å and in all of the Fe3–Fe3 pairs at 4.43 Å. The spins form alternating (100) layers, 4.5 Å apart.", "This is the lowest state found from 27 collinear starts. The list's distances and energies, per Fe, are from rougher runs with fewer k-points, on the structure relaxed from parallel spins. With the two compared states relaxed and with the full k-points, this state lies 1.9 meV per Fe below parallel spins. The list leaves out further states, from +114 up."]}}